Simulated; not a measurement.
{"formula": "GdAl22O34", "space_group": "P-1", "property": "band gap", "method": {"name": "HSE06, without phonons or spin–orbit coupling", "program": "dft", "known_error": "In our tests on 150 semiconductors to which it gave 1 to 4 eV, HSE06 missed the measured gap by 0.3 eV on average, and was up to about 1 eV too narrow in ionic ones."}, "notes": ["HSE06 with spin–orbit coupling isn't set up here for magnets.", "The remaining notes are on the crystal's structure and ground state.", "r²SCAN can choose the wrong magnetic order, or give one to a crystal that really has none."], "structure": {"cell": {"a": 5.592, "b": 9.711, "c": 11.664, "alpha": 97.9, "beta": 103.56, "gamma": 90.2}, "sites": [["Gd", "1a", 0, 0, 0], ["Al", "1b", 0, 0, 0.5], ["Al", "1h", 0.5, 0.5, 0.5], ["Al", "2i", 0.0243, 0.674, 0.5489], ["Al", "2i", 0.104, 0.2034, 0.718], ["Al", "2i", 0.1444, 0.5485, 0.2837], ["Al", "2i", 0.1543, 0.0509, 0.2946], ["Al", "2i", 0.1704, 0.7231, 0.8505], ["Al", "2i", 0.3298, 0.775, 0.1472], ["Al", "2i", 0.3533, 0.4511, 0.7168], ["Al", "2i", 0.3553, 0.9511, 0.7165], ["Al", "2i", 0.3966, 0.2979, 0.2855], ["Al", "2i", 0.4757, 0.8241, 0.4472], ["O", "2i", 0.0444, 0.8597, 0.5983], ["O", "2i", 0.055, 0.3508, 0.6126], ["O", "2i", 0.1116, 0.7027, 0.2106], ["O", "2i", 0.1121, 0.1963, 0.2076], ["O", "2i", 0.1321, 0.0442, 0.7882], ["O", "2i", 0.1418, 0.5464, 0.7925], ["O", "2i", 0.1878, 0.907, 0.4002], ["O", "2i", 0.2112, 0.7873, 0.9991], ["O", "2i", 0.2156, 0.4037, 0.3992], ["O", "2i", 0.2845, 0.0939, 0.604], ["O", "2i", 0.312, 0.5943, 0.5985], ["O", "2i", 0.3522, 0.9566, 0.2066], ["O", "2i", 0.3621, 0.4527, 0.2158], ["O", "2i", 0.3898, 0.2979, 0.794], ["O", "2i", 0.3891, 0.7967, 0.7874], ["O", "2i", 0.4481, 0.1482, 0.3913], ["O", "2i", 0.4529, 0.6402, 0.3996]], "relaxed_in": "r²SCAN", "starting_structure": "a calculated one from the Materials Project"}, "values": {"band_gap_eV": 1.49, "gap_type": null, "least_direct_gap_eV": null, "band_gap_with_spin_orbit_eV": null}, "ground_state": {"method": "r²SCAN", "program": "dft", "energy_above_hull_meV_per_atom": 62, "band_gap_eV": 0.31, "magnetic_order": "antiferromagnetic"}, "notes_on_the_results": {"notes": ["Whether the gap is direct is left open, since the calculated cell, of 114 atoms, is nearly 4 copies of a smaller one, whose bands it folds together."]}, "run_times": {"this_property": ["HSE06 single point with band energies (114 atoms, 4 k-points, bands at 2 k-points, spin-polarised): 2.6 min on 32 vCPUs (AMD EPYC)."]}}